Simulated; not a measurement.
{"formula": "LiMgAuS2", "space_group": "Pccm", "property": "orbital make-up of the electronic states", "method": {"name": "r²SCAN, with Löwdin's projections of the states", "program": "our DFT code", "known_error": "In our tests on 61 crystals, our DFT code and VASP agreed within 0.05 eV on a centre and 1 point on a share nine times in ten, but another choice of orbitals often changes a share by 10 to 60% of itself, and typically moves a centre by 0.1 eV, or by 0.3 for an early metal's d and 0.7 for a metal's p."}, "notes": ["Our DFT code projects the states on free atoms' orbitals, made orthogonal by Löwdin's method, and our own script averages over energy, so counts and shares are approximate.", "A shell's centre is the mean energy of the middle 80% of its filled states, over all its element's atoms, and its marks are the means around their 10% and 90% points. Its count includes its share of the bonds, so a formally empty shell has one too.", "Energies are from the valence-band top, and states are counted down to −12 eV, or −17 for S 3p. A shell may have gaps between its marks, so its centre is a mean and needn't be a level. Weight in a distant band can pull a mark far out, and the centre too.", "The shares of the highest filled and the lowest empty state are means over any states that are degenerate with them. Those within 0.3 eV can differ, since a flatter band nearby can outweigh that state.", "These states are calculated without spin–orbit coupling, which would split Au 5d.", "The remaining notes are on the crystal's structure and ground state.", "The gap in r²SCAN is typically 20 to 30% too narrow, by our tests.", "With spin–orbit coupling a gap in r²SCAN is usually too narrow, so it needn't be nearer the real one than the gap without."], "caution": "Some of these results are doubtful; see the notes after them.", "structure": {"cell": {"a": 5.155, "b": 6.021, "c": 6.478}, "sites": [["Li", "2e", 0, 0, 0.25], ["Mg", "2h", 0.5, 0.5, 0.25], ["Au", "2d", 0.5, 0, 0], ["S", "4q", 0.2165, 0.2966, 0]], "relaxed_in": "r²SCAN", "starting_structure": "a calculated one from the Alexandria database"}, "values": {"filled_shells": {"Au 5d": {"electrons_per_atom": 9.5, "centre_eV": -3.3, "lower_mark_eV": -4.8, "upper_mark_eV": -1.2}, "S 3p": {"electrons_per_atom": 5.1, "centre_eV": -2.38, "lower_mark_eV": -4.8, "upper_mark_eV": -0.7}}, "shares_within_0.3_eV_of_the_valence_band_top_percent": {"S 3p": 38, "Au 5d": 38, "the rest": 24}, "shares_within_0.3_eV_of_the_conduction_band_bottom_percent": {"S 3p": 2, "the rest": 98}, "shares_of_the_highest_filled_state_percent": {"S 3p": 40, "Au 5d": 36, "the rest": 25}, "shares_of_the_lowest_empty_state_percent": {"the rest": 100}}, "ground_state": {"method": "r²SCAN", "program": "our DFT code", "energy_above_hull_meV_per_atom": 80, "magnetic_order": "none"}, "notes_on_the_results": {"notes": ["The rest of the states lies in shells that aren't named, such as most elements' outer s, or in no orbital, as between the atoms. At the conduction-band bottom it is so large that the named shells are a poor description. Most metals' empty p shells aren't projected on, so their neighbours' counts and shares take in part of that weight."]}, "run_times": {"this_property": ["Our DFT code, r²SCAN single point with density of states (10 atoms, 80 k-points, 891-point k-mesh for the density of states): 6 s on 16 vCPUs (AMD EPYC)."]}}